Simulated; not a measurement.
{"formula": "MgMn5Cl12", "space_group": "C2/m", "property": "effective masses", "method": {"name": "r²SCAN+U+rVV10 without spin–orbit coupling or phonons, as the bare bands' conductivity masses, averaged over each edge's carriers at 300 K", "program": "The DFT code and BoltzTraP2 26.3.1", "known_error": "We have no test on magnets, whose masses depend strongly on the functional and the U."}, "notes": ["The layers lie in the ab plane.", "A carrier's mass is the harmonic mean over directions.", "The distance to the next band is the least at one k-point, among the states within 0.1 eV of the edge.", "A density-of-states mass is that of one band with both spins which would hold as many carriers.", "The moments are held in their order, which a real crystal may have lost at 300 K. Another order, even of nearly the same energy, can halve or double a heavy mass.", "Values are capped at 50 mₑ. A heavier mass is only rough, and the interpolation's noise can make it far too light.", "The calculated cell is nearly 3 copies of a smaller one. That folds the bands, so the next band can be the same one, brought from another wavevector.", "These masses can depend strongly on the U, and with the same U two codes differed by a quarter in one of our tests. Real carriers in such a crystal may hop as small polarons, which are left out.", "The remaining notes are on the crystal's structure and ground state.", "In our tests on five chlorides and bromides, the gap in r²SCAN with a U was up to 1.5 eV too narrow.", "r²SCAN+U+rVV10 can choose the wrong magnetic order, or give one to a crystal that really has none."], "caution": "The crystal's structure or ground state is in some doubt; see the notes after the results.", "structure": {"cell": {"a": 6.374, "b": 11.039, "c": 11.821, "beta": 100.35}, "sites": [["Mg", "2a", 0, 0, 0], ["Mn", "2d", 0, 0.5, 0.5], ["Mn", "4g", 0, 0.3333, 0], ["Mn", "4h", 0, 0.1667, 0.5], ["Cl", "4i", 0.1268, 0, 0.3802], ["Cl", "4i", 0.2891, 0, 0.8814], ["Cl", "8j", 0.2038, 0.1643, 0.1186], ["Cl", "8j", 0.1266, 0.3333, 0.3798]], "relaxed_in": "r²SCAN+U+rVV10 (U = 1.7 eV on Mn)", "starting_structure": "a guess, made by putting other elements into another crystal's structure, and relaxing or resizing it with learned potentials"}, "values": {"electron_mass_mₑ": 1.8, "electron_masses_by_direction_mₑ": {"along b": 1.2, "along a": 1.2, "normal to the ab plane": "over 50"}, "electron_mass_within_layers_mₑ": 1.2, "electron_density_of_states_mass_mₑ": 4.0, "effective_density_of_conduction_states_at_300_K_per_cm3": 2e+20, "distance_to_the_next_conduction_band_of_its_spin_eV": 0.04, "distance_to_the_conduction_bottom_of_the_other_spin_eV": 0.27, "hole_mass_mₑ": 2.9, "hole_masses_by_direction_mₑ": {"along a": 2.0, "along b": 2.0, "normal to the ab plane": "over 50"}, "hole_mass_within_layers_mₑ": 2.0, "hole_density_of_states_mass_mₑ": 3.8, "effective_density_of_valence_states_at_300_K_per_cm3": 1.8e+20, "distance_to_the_next_valence_band_of_its_spin_eV": 0.0, "distance_to_the_valence_top_of_the_other_spin_eV": 0.12}, "ground_state": {"method": "r²SCAN+U+rVV10", "program": "dft", "energy_above_hull_meV_per_atom": 1, "magnetic_order": "ferrimagnetic", "kind_of_order_is_decided_in_this_method": false}, "notes_on_the_results": {"notes": ["Electrons: 1.19 mₑ along b, 1.20 along a and over 610 normal to the ab plane, with a harmonic mean of 1.79. Within the layers the mass runs from 1.19 mₑ along b to 1.20 along a, with a harmonic mean of 1.19. Their density-of-states mass, that of one band with both spins which would hold as many carriers as all their valleys do, is 4.04 mₑ. At the edge's own wavevector, the next band of its spin lies 0.54 eV higher. Among the states within 0.1 eV of the edge, that vertical distance falls to about 0.04 eV. The other spin's edge lies about 0.27 eV higher.", "Holes: 1.96 mₑ along a, 1.97 along b and over 1000 normal to the ab plane, with a harmonic mean of 2.94. Within the layers the mass runs from 1.96 mₑ along a to 1.97 along b, with a harmonic mean of 1.96. Their density-of-states mass, that of one band with both spins which would hold as many carriers as all their valleys do, is 3.76 mₑ. Two bands of one spin meet at the edge, to within 5 meV. The other spin's edge lies about 0.12 eV lower.", "The remaining notes are on the crystal's structure and ground state.", "The magnetic order is undecided, since the lowest states are too close to rank with confidence."]}, "run_times": {"this_property": ["r²SCAN+U+rVV10 single point with band energies, 7 runs (18 atoms, 96 k-points, spin-polarised): from 26 s (bands at 44 k-points) to 2.9 min (bands at 320 k-points) on 16 vCPUs, summing to 10 min.", "BoltzTraP2, band interpolation and Boltzmann transport (18 atoms, 16 bands, 766 irreducible k-points): 21 s on 4 vCPUs (AMD EPYC).", "Together these used 2.8 vCPU-hours."]}}